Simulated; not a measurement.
{"series": "Core levels of the products of the adsorption of Al(NMe2)3 on Si(100)", "what_changes": "how the surface is ended", "about": "These values are gathered from the members' own records, and the series may have further members that aren't given here. A pair of members is compared in the methods that have both. The methods disagree on it if two put it in opposite orders, each by more than any stated margin, and it's otherwise too close to tell if one is within that margin. Signs are counted likewise. A percentage is null where the mean size is within the margin. Agreement between methods doesn't show that they're right.", "quantities": [{"quantity": "Al 2p3/2 binding energy from the clean face's vacuum level, in eV", "methods_and_checks": ["Plane-wave PAW DFT in VASP 6.6.1, as the difference of total energies with and without a core hole, corrected on a surface for the hole's periodic images. Each functional takes the same structure, which r²SCAN+rVV10 in our DFT code relaxed, mostly from a learned potential's proposal. Each element's binding energies are tied to one measured line, so the functionals' agreement on their size shows little, and it's their changes between members that test them. The runs have a frozen core, and on our test molecules r²SCAN's 2p shifts of Al, Si, P and S were on average 6 to 7% larger than all-electron PySCF's, by up to 0.6 eV, and some metals' were off by as large a share or more. A small shift whose initial- and final-state parts nearly cancel can be off by a larger one. A member with unlike atoms of an element gives the sort that its note names. Unless the quantity names an element, that atom can be of another element from one member to the next, as the one that binds comes first. Outside metals each face has its own zero, its vacuum level, so a change of binding energy between faces includes that of their potentials, and spectra wouldn't show it as it stands. Members can differ in their site and coverage, and their own records have the known errors."], "members": [{"member": "Si(100)-(2×1), with one Cl on each dimer atom", "note": "2p3/2 of Al in C6H18AlN3, bonded to 3 N, and to Cl of the surface; its sort is unchecked against measurements", "r²SCAN": 78.17, "HSE06": 78.1, "PBEsol": 78.05}, {"member": "Si(100)-(2×1), with one H on each dimer atom", "note": "2p3/2 of Al in C6H19AlN3, bonded to 3 N, and to Si of the surface; its sort is unchecked against measurements", "r²SCAN": 77.51, "HSE06": 77.46, "PBEsol": 77.41}, {"member": "Si(100)-(2×1), with one OH and one H on each dimer, and every OH on the same side of the row", "note": "2p3/2 of Al in C6H19AlN3, bonded to 3 N, and to O of the surface; its sort is unchecked against measurements", "r²SCAN": 77.99, "HSE06": 77.94, "PBEsol": 77.83}], "agreement": {"margin": 0.1, "all methods": {"on_each_member's_sign": {"agree": 3, "disagree": 0}, "on_each_pair's_order": {"agree": 3, "disagree": 0}}, "HSE06 against r²SCAN": {"on_each_member's_sign": {"agree": 3, "disagree": 0}, "on_each_pair's_order": {"agree": 3, "disagree": 0}, "mean_difference": -0.0567, "mean_absolute_difference_as_percent_of_the_mean_size": 0.1, "mean_absolute_difference_in_changes_between_members_as_percent_of_their_mean_size": 3.0}, "PBEsol against r²SCAN": {"on_each_member's_sign": {"agree": 3, "disagree": 0}, "on_each_pair's_order": {"agree": 3, "disagree": 0}, "mean_difference": -0.127, "mean_absolute_difference_as_percent_of_the_mean_size": 0.2, "mean_absolute_difference_in_changes_between_members_as_percent_of_their_mean_size": 9.1}}}, {"quantity": "shift from free Al(NMe2)3's Al bonded to 3 N, in eV", "methods_and_checks": ["Plane-wave PAW DFT in VASP 6.6.1, as the difference of total energies with and without a core hole, corrected on a surface for the hole's periodic images. Each functional takes the same structure, which r²SCAN+rVV10 in our DFT code relaxed, mostly from a learned potential's proposal. Each element's binding energies are tied to one measured line, so the functionals' agreement on their size shows little, and it's their changes between members that test them. The runs have a frozen core, and on our test molecules r²SCAN's 2p shifts of Al, Si, P and S were on average 6 to 7% larger than all-electron PySCF's, by up to 0.6 eV, and some metals' were off by as large a share or more. A small shift whose initial- and final-state parts nearly cancel can be off by a larger one. A member with unlike atoms of an element gives the sort that its note names. Unless the quantity names an element, that atom can be of another element from one member to the next, as the one that binds comes first. Outside metals each face has its own zero, its vacuum level, so a change of binding energy between faces includes that of their potentials, and spectra wouldn't show it as it stands. Members can differ in their site and coverage, and their own records have the known errors."], "members": [{"member": "Si(100)-(2×1), with one Cl on each dimer atom", "note": "2p3/2 of Al in C6H18AlN3, bonded to 3 N, and to Cl of the surface; counted from free Al(NMe2)3's Al bonded to 3 N; its sort is unchecked against measurements", "r²SCAN": -0.5, "HSE06": -0.58, "PBEsol": -0.51}, {"member": "Si(100)-(2×1), with one H on each dimer atom", "note": "2p3/2 of Al in C6H19AlN3, bonded to 3 N, and to Si of the surface; counted from free Al(NMe2)3's Al bonded to 3 N; its sort is unchecked against measurements", "r²SCAN": -1.16, "HSE06": -1.22, "PBEsol": -1.15}, {"member": "Si(100)-(2×1), with one OH and one H on each dimer, and every OH on the same side of the row", "note": "2p3/2 of Al in C6H19AlN3, bonded to 3 N, and to O of the surface; counted from free Al(NMe2)3's Al bonded to 3 N; its sort is unchecked against measurements", "r²SCAN": -0.68, "HSE06": -0.74, "PBEsol": -0.73}], "agreement": {"margin": 0.1, "all methods": {"on_each_member's_sign": {"agree": 3, "disagree": 0}, "on_each_pair's_order": {"agree": 3, "disagree": 0}}, "HSE06 against r²SCAN": {"on_each_member's_sign": {"agree": 3, "disagree": 0}, "on_each_pair's_order": {"agree": 3, "disagree": 0}, "mean_difference": -0.0667, "mean_absolute_difference_as_percent_of_the_mean_size": 8.5, "mean_absolute_difference_in_changes_between_members_as_percent_of_their_mean_size": 3.0}, "PBEsol against r²SCAN": {"on_each_member's_sign": {"agree": 3, "disagree": 0}, "on_each_pair's_order": {"agree": 3, "disagree": 0}, "mean_difference": -0.0167, "mean_absolute_difference_as_percent_of_the_mean_size": 3.0, "mean_absolute_difference_in_changes_between_members_as_percent_of_their_mean_size": 9.1}}}, {"quantity": "N 1s binding energy from the clean face's vacuum level, in eV", "methods_and_checks": ["Plane-wave PAW DFT in VASP 6.6.1, as the difference of total energies with and without a core hole, corrected on a surface for the hole's periodic images. Each functional takes the same structure, which r²SCAN+rVV10 in our DFT code relaxed, mostly from a learned potential's proposal. Each element's binding energies are tied to one measured line, so the functionals' agreement on their size shows little, and it's their changes between members that test them. The runs have a frozen core, and on our test molecules r²SCAN's 2p shifts of Al, Si, P and S were on average 6 to 7% larger than all-electron PySCF's, by up to 0.6 eV, and some metals' were off by as large a share or more. A small shift whose initial- and final-state parts nearly cancel can be off by a larger one. A member with unlike atoms of an element gives the sort that its note names. Unless the quantity names an element, that atom can be of another element from one member to the next, as the one that binds comes first. Outside metals each face has its own zero, its vacuum level, so a change of binding energy between faces includes that of their potentials, and spectra wouldn't show it as it stands. Members can differ in their site and coverage, and their own records have the known errors."], "members": [{"member": "Si(100)-(2×1), with one Cl on each dimer atom", "note": "1s of N in C6H18AlN3, bonded to 2 C and Al, and to Si of the surface; its sort is unchecked against measurements", "r²SCAN": 404.57, "HSE06": 404.65, "PBEsol": 404.66}, {"member": "Si(100)-(2×1), with one H on each dimer atom", "note": "1s of N in C6H19AlN3, bonded to H, 2 C and Al; its sort is unchecked against measurements", "r²SCAN": 405.54, "HSE06": 405.58, "PBEsol": 405.54}, {"member": "Si(100)-(2×1), with one OH and one H on each dimer, and every OH on the same side of the row", "note": "1s of N in C6H19AlN3, bonded to 2 C and Al; the mean of 1 at 402.53 and 1 at 402.73 in r²SCAN; its sort is unchecked against measurements", "r²SCAN": 402.63, "HSE06": 402.65, "PBEsol": 402.77}], "agreement": {"margin": 0.1, "all methods": {"on_each_member's_sign": {"agree": 3, "disagree": 0}, "on_each_pair's_order": {"agree": 3, "disagree": 0}}, "HSE06 against r²SCAN": {"on_each_member's_sign": {"agree": 3, "disagree": 0}, "on_each_pair's_order": {"agree": 3, "disagree": 0}, "mean_difference": 0.0467, "mean_absolute_difference_as_percent_of_the_mean_size": 0.0, "mean_absolute_difference_in_changes_between_members_as_percent_of_their_mean_size": 2.1}, "PBEsol against r²SCAN": {"on_each_member's_sign": {"agree": 3, "disagree": 0}, "on_each_pair's_order": {"agree": 3, "disagree": 0}, "mean_difference": 0.0767, "mean_absolute_difference_as_percent_of_the_mean_size": 0.0, "mean_absolute_difference_in_changes_between_members_as_percent_of_their_mean_size": 4.8}}}, {"quantity": "shift from free Al(NMe2)3's N bonded to 2 C and Al, in eV", "methods_and_checks": ["Plane-wave PAW DFT in VASP 6.6.1, as the difference of total energies with and without a core hole, corrected on a surface for the hole's periodic images. Each functional takes the same structure, which r²SCAN+rVV10 in our DFT code relaxed, mostly from a learned potential's proposal. Each element's binding energies are tied to one measured line, so the functionals' agreement on their size shows little, and it's their changes between members that test them. The runs have a frozen core, and on our test molecules r²SCAN's 2p shifts of Al, Si, P and S were on average 6 to 7% larger than all-electron PySCF's, by up to 0.6 eV, and some metals' were off by as large a share or more. A small shift whose initial- and final-state parts nearly cancel can be off by a larger one. A member with unlike atoms of an element gives the sort that its note names. Unless the quantity names an element, that atom can be of another element from one member to the next, as the one that binds comes first. Outside metals each face has its own zero, its vacuum level, so a change of binding energy between faces includes that of their potentials, and spectra wouldn't show it as it stands. Members can differ in their site and coverage, and their own records have the known errors."], "members": [{"member": "Si(100)-(2×1), with one Cl on each dimer atom", "note": "1s of N in C6H18AlN3, bonded to 2 C and Al, and to Si of the surface; counted from free Al(NMe2)3's N bonded to 2 C and Al; its sort is unchecked against measurements", "r²SCAN": 1.13, "HSE06": 1.21, "PBEsol": 1.06}, {"member": "Si(100)-(2×1), with one H on each dimer atom", "note": "1s of N in C6H19AlN3, bonded to H, 2 C and Al; counted from free Al(NMe2)3's N bonded to 2 C and Al; its sort is unchecked against measurements", "r²SCAN": 2.11, "HSE06": 2.13, "PBEsol": 1.95}, {"member": "Si(100)-(2×1), with one OH and one H on each dimer, and every OH on the same side of the row", "note": "1s of N in C6H19AlN3, bonded to 2 C and Al; the mean of 1 at -0.90 and 1 at -0.70 in r²SCAN; counted from free Al(NMe2)3's N bonded to 2 C and Al; its sort is unchecked against measurements", "r²SCAN": -0.8, "HSE06": -0.8, "PBEsol": -0.82}], "agreement": {"margin": 0.1, "all methods": {"on_each_member's_sign": {"agree": 3, "disagree": 0}, "on_each_pair's_order": {"agree": 3, "disagree": 0}}, "HSE06 against r²SCAN": {"on_each_member's_sign": {"agree": 3, "disagree": 0}, "on_each_pair's_order": {"agree": 3, "disagree": 0}, "mean_difference": 0.0333, "mean_absolute_difference_as_percent_of_the_mean_size": 2.5, "mean_absolute_difference_in_changes_between_members_as_percent_of_their_mean_size": 2.7}, "PBEsol against r²SCAN": {"on_each_member's_sign": {"agree": 3, "disagree": 0}, "on_each_pair's_order": {"agree": 3, "disagree": 0}, "mean_difference": -0.0833, "mean_absolute_difference_as_percent_of_the_mean_size": 6.2, "mean_absolute_difference_in_changes_between_members_as_percent_of_their_mean_size": 4.8}}}, {"quantity": "C 1s binding energy from the clean face's vacuum level, in eV", "methods_and_checks": ["Plane-wave PAW DFT in VASP 6.6.1, as the difference of total energies with and without a core hole, corrected on a surface for the hole's periodic images. Each functional takes the same structure, which r²SCAN+rVV10 in our DFT code relaxed, mostly from a learned potential's proposal. Each element's binding energies are tied to one measured line, so the functionals' agreement on their size shows little, and it's their changes between members that test them. The runs have a frozen core, and on our test molecules r²SCAN's 2p shifts of Al, Si, P and S were on average 6 to 7% larger than all-electron PySCF's, by up to 0.6 eV, and some metals' were off by as large a share or more. A small shift whose initial- and final-state parts nearly cancel can be off by a larger one. A member with unlike atoms of an element gives the sort that its note names. Unless the quantity names an element, that atom can be of another element from one member to the next, as the one that binds comes first. Outside metals each face has its own zero, its vacuum level, so a change of binding energy between faces includes that of their potentials, and spectra wouldn't show it as it stands. Members can differ in their site and coverage, and their own records have the known errors."], "members": [{"member": "Si(100)-(2×1), with one Cl on each dimer atom", "note": "1s of C in C6H18AlN3, bonded to 3 H and N; the mean of 4 at 289.94 and 2 at 290.51 in r²SCAN; its sort is unchecked against measurements", "r²SCAN": 290.13, "HSE06": 290.13, "PBEsol": 290.15}, {"member": "Si(100)-(2×1), with one H on each dimer atom", "note": "1s of C in C6H19AlN3, bonded to 3 H and N; the mean of 4 at 290.19 and 2 at 290.95 in r²SCAN; its sort is unchecked against measurements", "r²SCAN": 290.44, "HSE06": 290.44, "PBEsol": 290.38}, {"member": "Si(100)-(2×1), with one OH and one H on each dimer, and every OH on the same side of the row", "note": "1s of C in C6H19AlN3, bonded to 3 H and N; the mean of 4 at 290.24 and 2 at 291.16 in r²SCAN; its sort is unchecked against measurements", "r²SCAN": 290.55, "HSE06": 290.57, "PBEsol": 290.49}], "agreement": {"margin": 0.1, "all methods": {"on_each_member's_sign": {"agree": 3, "disagree": 0}, "on_each_pair's_order": {"agree": 3, "disagree": 0}}, "HSE06 against r²SCAN": {"on_each_member's_sign": {"agree": 3, "disagree": 0}, "on_each_pair's_order": {"agree": 3, "disagree": 0}, "mean_difference": 0.00667, "mean_absolute_difference_as_percent_of_the_mean_size": 0.0, "mean_absolute_difference_in_changes_between_members_as_percent_of_their_mean_size": 4.8}, "PBEsol against r²SCAN": {"on_each_member's_sign": {"agree": 3, "disagree": 0}, "on_each_pair's_order": {"agree": 3, "disagree": 0}, "mean_difference": -0.0333, "mean_absolute_difference_as_percent_of_the_mean_size": 0.0, "mean_absolute_difference_in_changes_between_members_as_percent_of_their_mean_size": 19.0}}}, {"quantity": "shift from free Al(NMe2)3's C bonded to 3 H and N, in eV", "methods_and_checks": ["Plane-wave PAW DFT in VASP 6.6.1, as the difference of total energies with and without a core hole, corrected on a surface for the hole's periodic images. Each functional takes the same structure, which r²SCAN+rVV10 in our DFT code relaxed, mostly from a learned potential's proposal. Each element's binding energies are tied to one measured line, so the functionals' agreement on their size shows little, and it's their changes between members that test them. The runs have a frozen core, and on our test molecules r²SCAN's 2p shifts of Al, Si, P and S were on average 6 to 7% larger than all-electron PySCF's, by up to 0.6 eV, and some metals' were off by as large a share or more. A small shift whose initial- and final-state parts nearly cancel can be off by a larger one. A member with unlike atoms of an element gives the sort that its note names. Unless the quantity names an element, that atom can be of another element from one member to the next, as the one that binds comes first. Outside metals each face has its own zero, its vacuum level, so a change of binding energy between faces includes that of their potentials, and spectra wouldn't show it as it stands. Members can differ in their site and coverage, and their own records have the known errors."], "members": [{"member": "Si(100)-(2×1), with one Cl on each dimer atom", "note": "1s of C in C6H18AlN3, bonded to 3 H and N; the mean of 4 at -1.10 and 2 at -0.54 in r²SCAN; counted from free Al(NMe2)3's C bonded to 3 H and N; its sort is unchecked against measurements", "r²SCAN": -0.91, "HSE06": -0.93, "PBEsol": -0.89}, {"member": "Si(100)-(2×1), with one H on each dimer atom", "note": "1s of C in C6H19AlN3, bonded to 3 H and N; the mean of 4 at -0.86 and 2 at -0.09 in r²SCAN; counted from free Al(NMe2)3's C bonded to 3 H and N; its sort is unchecked against measurements", "r²SCAN": -0.6, "HSE06": -0.62, "PBEsol": -0.66}, {"member": "Si(100)-(2×1), with one OH and one H on each dimer, and every OH on the same side of the row", "note": "1s of C in C6H19AlN3, bonded to 3 H and N; the mean of 4 at -0.81 and 2 at 0.12 in r²SCAN; counted from free Al(NMe2)3's C bonded to 3 H and N; its sort is unchecked against measurements", "r²SCAN": -0.5, "HSE06": -0.49, "PBEsol": -0.55}], "agreement": {"margin": 0.1, "all methods": {"on_each_member's_sign": {"agree": 3, "disagree": 0}, "on_each_pair's_order": {"agree": 2, "disagree": 0, "too_close_to_tell": 1}}, "HSE06 against r²SCAN": {"on_each_member's_sign": {"agree": 3, "disagree": 0}, "on_each_pair's_order": {"agree": 2, "disagree": 0, "too_close_to_tell": 1}, "mean_difference": -0.01, "mean_absolute_difference_as_percent_of_the_mean_size": 2.5, "mean_absolute_difference_in_changes_between_members_as_percent_of_their_mean_size": 7.3}, "PBEsol against r²SCAN": {"on_each_member's_sign": {"agree": 3, "disagree": 0}, "on_each_pair's_order": {"agree": 2, "disagree": 0, "too_close_to_tell": 1}, "mean_difference": -0.03, "mean_absolute_difference_as_percent_of_the_mean_size": 6.5, "mean_absolute_difference_in_changes_between_members_as_percent_of_their_mean_size": 19.5}}}, {"quantity": "shift from the substrate's own line, of a surface atom that the species has changed, in eV", "methods_and_checks": ["Plane-wave PAW DFT in VASP 6.6.1, as the difference of total energies with and without a core hole, corrected on a surface for the hole's periodic images. Each functional takes the same structure, which r²SCAN+rVV10 in our DFT code relaxed, mostly from a learned potential's proposal. Each element's binding energies are tied to one measured line, so the functionals' agreement on their size shows little, and it's their changes between members that test them. The runs have a frozen core, and on our test molecules r²SCAN's 2p shifts of Al, Si, P and S were on average 6 to 7% larger than all-electron PySCF's, by up to 0.6 eV, and some metals' were off by as large a share or more. A small shift whose initial- and final-state parts nearly cancel can be off by a larger one. A member with unlike atoms of an element gives the sort that its note names. Unless the quantity names an element, that atom can be of another element from one member to the next, as the one that binds comes first. Outside metals each face has its own zero, its vacuum level, so a change of binding energy between faces includes that of their potentials, and spectra wouldn't show it as it stands. Members can differ in their site and coverage, and their own records have the known errors."], "members": [{"member": "Si(100)-(2×1), with one Cl on each dimer atom", "note": "2p3/2 of surface Si bonded to 3 Si, and to N of the species; its own record has a doubt; its sort is unchecked against measurements. Its energy was slow to settle, probably as electrons drifted into a level that the hole pulls down, so every functional's value may include some or all of that transfer.", "HSE06": 0.99, "PBEsol": 0.82}, {"member": "Si(100)-(2×1), with one H on each dimer atom", "note": "2p3/2 of surface Si bonded to 3 Si, and to Al of the species; its sort is unchecked against measurements", "r²SCAN": -0.34, "HSE06": -0.31, "PBEsol": -0.3}]}]}